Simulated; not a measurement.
{"formula": "CuNiAsS2", "space_group": "Cmc2_1", "property": "band gap", "method": {"name": "HSE06, without phonons or spin–orbit coupling", "program": "dft", "known_error": "In our tests HSE06 closed several narrow gaps, of up to 0.3 eV, and an optical one of 0.75 eV. A zero can also be false where the real crystal has a lower symmetry."}, "notes": ["The calculation keeps the crystal's symmetry, so it could miss a gap that needs orbitals or charges to order, or atoms to pair."], "values": {"band_gap_eV": 0.0}, "structure": {"cell": {"a": 3.584, "b": 15.611, "c": 5.718}, "sites": [["Cu", "4a", 0, 0.048, 0], ["Ni", "4a", 0, 0.3249, 0.0105], ["As", "4a", 0, 0.2652, 0.3943], ["S", "4a", 0, 0.0872, 0.6219], ["S", "4a", 0, 0.3793, 0.6434]], "relaxed_in": "r²SCAN", "starting_structure": "a guess, made by putting other elements into another crystal's structure, and relaxing or resizing it with learned potentials"}, "ground_state": {"method": "r²SCAN", "program": "dft", "energy_above_hull_meV_per_atom": 7, "band_gap_eV": 0.0, "magnetic_order": "none"}, "run_times": {"this_property": ["HSE06 single point with band energies (10 atoms, 135 k-points, bands at 8 k-points): 4.2 min on 16 vCPUs (AMD EPYC).", "HSE06 single point (10 atoms, 135 k-points): 97 s on 16 vCPUs (AMD EPYC).", "Together these used 94 vCPU-minutes."]}}